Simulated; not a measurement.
{"formula": "IOCl", "space_group": "P2_1/c", "property": "electric field gradients and quadrupole couplings", "method": {"name": "r²SCAN+rVV10", "program": "dft", "known_error": "In our tests on 74 crystals, 83 quadrupole couplings of various elements lay typically 10% from the measured ones, and within 25% four times in five, though small ones can be far off."}, "notes": ["The gradients are for atoms at rest. Vzz is the tensor's principal value of largest size. A coupling is the size of eQVzz/h, for the isotope's tabulated quadrupole moment Q (Stone, IAEA, INDC(NDS)-0833, 2021).", "Spin–orbit coupling is left out, which can move the gradients at and beside I. In our tests it moved some heavy elements' by next to nothing, and Bi's in Bi₂Se₃ by over half.", "The remaining notes are on the crystal's structure and ground state.", "The gap of a halide in r²SCAN+rVV10 is typically 25 to 35% too narrow, by our tests.", "With spin–orbit coupling a gap in r²SCAN+rVV10 is usually too narrow, so it needn't be nearer the real one than the gap without."], "structure": {"cell": {"a": 7.796, "b": 4.781, "c": 8.702, "beta": 116.99}, "sites": [["I", "4e", 0.1899, 0.0976, 0.3644], ["Cl", "4e", 0.3904, 0.7414, 0.5838], ["O", "4e", 0.0361, 0.1042, 0.6682]], "relaxed_in": "r²SCAN+rVV10", "starting_structure": "a calculated one from the Alexandria database"}, "values": {"sites": {"I": {"Vzz_1e21_V_per_m2": -175, "asymmetry": 0.17, "isotope": "127I", "quadrupole_coupling_size_MHz": 2913, "highest_NQR_line_MHz": 869}, "Cl": {"Vzz_1e21_V_per_m2": 20.2, "asymmetry": 0.35, "Vzz_axis": "towards a neighbouring I", "isotope": "35Cl", "quadrupole_coupling_size_MHz": 40.0, "highest_NQR_line_MHz": 20.4}, "O": {"Vzz_1e21_V_per_m2": 17.8, "asymmetry": 0.44, "isotope": "17O", "quadrupole_coupling_size_MHz": 11.0, "highest_NQR_line_MHz": 3.18}}}, "ground_state": {"method": "r²SCAN+rVV10", "program": "dft", "energy_above_hull_meV_per_atom": 80, "magnetic_order": "none"}, "notes_on_the_results": {"notes": ["By Löwdin's projections, Cl's p orbital along the axis of Vzz holds 1.56 electrons, and the two across it 1.93 each on average. These counts move charge from anions to cations, so they compare only between sites with like neighbours, and to about 0.03 electron. In our tests such counts followed large changes of a gradient, but not always those of about 10%."]}, "run_times": {"this_property": ["r²SCAN+rVV10 single point with electric field gradients (12 atoms, 150 k-points): 10 s on 16 vCPUs (Intel Xeon).", "r²SCAN+rVV10 single point (12 atoms, 150 k-points): 15 s on 16 vCPUs (Intel Xeon).", "Together these used 6.7 vCPU-minutes."]}}